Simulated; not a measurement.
{"property": "XPS core-level shifts at a defect", "host": "4H-SiC", "formula": "SiC", "space_group": "P6_3mc", "defect": "P on a site of C next to vanadium (V, which isn't a vacancy) on a site of Si", "symbol": "P_C–V_Si(+2)", "charge": 2, "series": ["Core-level shifts of P in 4H-SiC", "Core-level shifts of V in 4H-SiC", "Core-level shifts of the host's atoms around a guest on a site of C next to vanadium (V, which isn't a vacancy) on a site of Si in 4H-SiC"], "method": "Every value is calculated by DFT, and not measured, in the plane-wave PAW program VASP 6.6.1. The cell has 160 sites, on a lattice from r²SCAN in our DFT code, with one mean-value k-point, a cutoff of 410 eV and the PAW files C, P_GW, Si_GW and V_sv. The start is the lowest state of this charge in an earlier search of many sites, shapes and spins, in r²SCAN and HSE06. Its relaxation is in the meta-GGA r²SCAN, as a closed shell. That state's bonds, charges and core levels are used to choose at most three atoms, within 5.5 Å of the defect. On that structure, r²SCAN, the screened hybrid HSE06 and the GGA PBEsol give each one's binding energy as the difference of two total energies (ΔSCF), without and with a whole core hole. Its electron leaves the cell, the valence electrons relax, and the atoms and the other core electrons are held. The hole has no spin, and there is no spin–orbit coupling. Such an energy holds a constant of the PAW file, so only its shift is given, from a reference in the same supercell. Our own code aligns each cell with the perfect one by its far atoms' core levels, and takes out the potential of a charged defect's images, as Kumagai and Oba's point charges (Phys. Rev. B 89, 195205) in the crystal's calculated static permittivity. Bader charges are from critic2, with the smooth valence density summed in the whole density's basins, so they can differ from all-electron ones. The warm-ups start from neutral atoms' density, which in a charged cell draws a harmless warning from VASP's mixer (BRMIX).", "definitions": "A positive shift is to a higher binding energy. It's that between two peaks of one sample, with one Fermi level, in the limit of few defects. A defect that moves the Fermi level also moves all the peaks together, which isn't counted. A charged defect's own potential is counted, with no screening by free carriers or by a nearby defect of the other sign. The initial-state part is from the Kohn–Sham core level in the ground state, and the screening part is the rest, which is negative where the electrons screen the hole better than at the reference. The final state is the one that an SCF with a closed shell reached, and there are no satellites, widths or intensities. Few atoms lie beside a dilute defect, so a shift doesn't show that its peak could be seen. A small v is a vacancy.", "lab_check": "This method missed its lab check, whose mark was a mean miss of 25%. On 36 shifts of a host's atom with one or two known bonds changed, r²SCAN's mean miss was 0.63 eV, or 56% of the measured shifts' mean size (59% in HSE06 and 52% in PBEsol). Of the 34 that were measured at 0.3 eV or more, it gave 33 the right sign and 1 almost no shift, but it gave the smaller shift of Si–H in silicon the wrong sign. All are lines of O, C, Si, Ge or As, so no metal's line was checked, and none was measured at a lone defect in a bulk crystal. They are of the same bond at a surface, at an interface or in a film, where its strain, screening and charge differ. Our shift was too large in 13 of the 14 where our defect was charged (mostly O–H), and too small in 15 of the 22 where it was neutral. On 6 shifts between two forms of a guest, mostly in heavily doped or implanted samples, r²SCAN's mean miss was 2.55 eV (89%), with every sign right. Most of that miss is from two shifts in SiO₂ between forms of opposite charge, which it made about 2.5 times too large.", "known_error": "In our tests in r²SCAN, a cell about twice as large moved 35 shifts at 16 charged defects by a mean 0.02 eV (1.5% of their mean size) and at most 0.08, and 12 shifts at 6 neutral ones by a mean 0.04 eV (6%) and at most 0.15, at a deep defect in silicon. A cutoff of 600 eV with harder PAW files for the light elements moved 20 shifts by a mean 0.01 eV (0.7%). Like atoms' core levels in the perfect cells differ by up to 0.04 eV, and mostly by under 0.01, so a shift of under 0.1 eV means little. Searching 61 defects again, with three times the random moves, found a lower state at 7 of their 183 stable charges (4%).", "notes": ["In our tests on a few gas molecules, the frozen core of this PAW file for P made P 2p shifts about 8% larger than all-electron ΔSCF's in PySCF."], "lines": [{"line": "P 2p", "atom": "P1", "which": "the defect's own P", "neighbours_in_r²SCAN": "3 Si at 2.18 Å and 1 V at 2.34 Å", "Bader_charge_in_r²SCAN_e": -1.69, "against": "the line of P_Si(+1) in the same crystal", "shift_eV": {"r²SCAN": -2.87, "HSE06": -2.86, "PBEsol": -2.65}, "agreement_between_methods": "The three methods agree on the sign. They span 0.22 eV, or 8% of their mean size.", "parts_in_r²SCAN_eV": {"initial_state": -2.57, "screening": -0.3}, "alignment_and_images_included_in_r²SCAN_eV": 0.38, "reference_sites_in_r²SCAN": [{"neighbours": "4 C at 1.82 Å", "Bader_charge_e": 2.33}]}, {"line": "V 2p", "atom": "V2", "which": "the defect's own V", "neighbours_in_r²SCAN": "4 C at 1.90 to 2.31 Å, 1 P at 2.34 Å and 3 Si at 2.62 to 2.63 Å", "Bader_charge_in_r²SCAN_e": 1.55, "against": "the line of V_Si(+1) in the same crystal", "note": "With the hole the far atoms feel only part of the charge that they do of a hole in the perfect crystal (55% in PBEsol). So some charge may have fallen towards that hole, or another final state may lie close by, and this shift is less sure. With the hole in the reference the lowest empty level lies only 0.17 eV in PBEsol above the highest filled one, at this k-point. So some charge may have fallen towards that hole, or another final state may lie close by, and this shift is less sure.", "shift_eV": {"r²SCAN": 0.11, "HSE06": 0.1, "PBEsol": 0.13}, "agreement_between_methods": "The three methods don't settle the sign, as at least one is within 0.1 eV of zero. They span 0.03 eV, or 26% of their mean size.", "parts_in_r²SCAN_eV": {"initial_state": 0.21, "screening": -0.1}, "alignment_and_images_included_in_r²SCAN_eV": 0.37, "reference_sites_in_r²SCAN": [{"neighbours": "4 C at 1.91 to 1.92 Å", "Bader_charge_e": 1.62}]}, {"line": "C 1s", "atom": "C4", "which": "the C whose bonds the defect changes most, or one of several such, which is on or near a site of its own, 1.9 Å from the nearest part of the defect", "neighbours_in_r²SCAN": "3 Si at 1.89 to 1.92 Å and 1 V at 1.90 Å", "Bader_charge_in_r²SCAN_e": -2.29, "against": "the line of C on the same kind of site in the perfect crystal", "shift_eV": {"r²SCAN": 0.76, "HSE06": 0.85, "PBEsol": 0.73}, "shift_from_the_mean_line_of_all_its_sites_eV": {"r²SCAN": 0.74, "HSE06": 0.82, "PBEsol": 0.71}, "agreement_between_methods": "The three methods agree on the sign. They span 0.12 eV, or 15% of their mean size.", "parts_in_r²SCAN_eV": {"initial_state": 1.16, "screening": -0.4}, "alignment_and_images_included_in_r²SCAN_eV": 0.7, "reference_sites_in_r²SCAN": [{"is_this_atom's": true, "share": 0.5, "neighbours": "4 Si at 1.88 to 1.90 Å", "Bader_charge_e": -2.73, "shift_from_the_mean_eV": -0.03}, {"share": 0.5, "neighbours": "4 Si at 1.89 Å", "Bader_charge_e": -2.73, "shift_from_the_mean_eV": 0.03}]}], "structure_in_r²SCAN": {"shape": "One P lies on a 4-fold site of C, with 3 Si at 2.18 Å and 1 V at 2.34 Å. One V lies 0.73 Å from a 4-fold site of Si, with 4 C at 1.90 to 2.31 Å, 1 P at 2.34 Å and 3 Si at 2.62 to 2.63 Å. Those two atoms are 2.34 Å apart. The site of C that holds P is of kind 2 of 2, which has 4 Si at 1.89 Å in the perfect crystal. The site of Si that holds V is of kind 1 of 2, which has 4 C at 1.88 to 1.89 Å in the perfect crystal.", "largest_force_eV_per_Å": 0.03, "triplet_above_the_closed_shell_at_this_structure_and_k_point_eV": 1.46, "nearest_and_most_shifted_atoms": {"columns": "atom, x, y and z (Å from the defect's middle), Bader charge (e), and initial-state shift (eV; C 1s, P 2p, Si 2p and V 2p) from its own site in the perfect crystal, or for one of the defect's own atoms from its reference", "rows": ["P1 0.000 0.002 1.172 -1.69 -2.57", "V2 0.000 -0.002 -1.172 +1.55 +0.21", "C3 -0.001 -1.903 -1.092 -2.29 +1.15", "C4 -1.646 0.950 -1.093 -2.29 +1.16", "C5 1.650 0.952 -1.091 -2.29 +1.13", "Si6 0.002 1.967 2.114 +2.65 +0.68", "Si7 1.704 -0.979 2.115 +2.65 +0.68", "Si8 -1.705 -0.983 2.112 +2.65 +0.69", "C9 0.000 0.001 -3.481 -2.64 +1.82", "Si10 -0.001 -1.874 -3.009 +2.70 +1.02", "Si11 -1.623 0.935 -3.010 +2.70 +1.02", "Si12 1.626 0.938 -3.008 +2.70 +1.02", "C13 -1.565 2.706 1.447 -2.73 +0.69", "C14 1.561 -2.706 1.447 -2.73 +0.69", "C15 1.569 2.712 1.447 -2.72 +0.71", "C16 -1.564 -2.712 1.445 -2.72 +0.71", "Si17 0.000 0.003 -5.472 +2.71 +0.96"]}, "references": {"P_Si(+1)": "One P lies on a 4-fold site of Si, with 4 C at 1.82 Å. The site of Si that holds P is of kind 1 of 2, which has 4 C at 1.88 to 1.89 Å in the perfect crystal.", "V_Si(+1)": "One V lies on a 4-fold site of Si, with 4 C at 1.91 to 1.92 Å. The site of Si that holds V is of kind 2 of 2, which has 4 C at 1.89 to 1.90 Å in the perfect crystal."}, "primitive_cell_Å": ["3.0779 0.0000 0.0000", "-1.5390 2.6655 0.0000", "0.0000 0.0000 10.0772"], "supercell_matrix": [[0, 4, 0], [2, -1, -1], [-5, -2, 0]], "nearest_image_Å": 12.3}, "run_times": ["r²SCAN relaxation in VASP, with core levels and a triplet's single point, 3 runs (160 atoms): 224 to 508 s each on 16 vCPUs (AMD EPYC, Intel Xeon).", "r²SCAN relaxation of the perfect cell in VASP, with core levels and Bader charges (160 atoms): 369 s on 16 vCPUs (AMD EPYC).", "r²SCAN single point in VASP, and its Bader charges in critic2, 4 runs (160 atoms): 160 to 301 s each on 16 vCPUs (AMD EPYC, Intel Xeon).", "r²SCAN single points without a core hole and with each, in VASP, from a semilocal warm-up, 4 runs (160 atoms): 296 to 1,251 s each on 16 vCPUs (AMD EPYC, Intel Xeon).", "HSE06 single point without a core hole, in VASP, from a semilocal warm-up, 4 runs (160 atoms): 537 to 651 s each on 16 vCPUs (AMD EPYC).", "HSE06 single point with a core hole, in VASP, from a semilocal warm-up, 7 runs (160 atoms): 548 to 5,241 s each on 16 vCPUs (AMD EPYC, Intel Xeon).", "PBEsol single points without a core hole and with each, in VASP, from a semilocal warm-up, 4 runs (160 atoms): 174 to 793 s each on 16 vCPUs (AMD EPYC).", "PBEsol single point without a core hole, in VASP, from a semilocal warm-up (160 atoms): 72 s on 16 vCPUs (AMD EPYC)."]}